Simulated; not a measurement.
{"formula": "RbNaO", "space_group": "P4/nmm", "property": "effective masses", "method": {"name": "r²SCAN without spin–orbit coupling or phonons, as the bare bands' conductivity masses, averaged over each edge's carriers at 300 K", "program": "The DFT code and BoltzTraP2 26.3.1", "known_error": "We have no test on bands as narrow as its holes', whose masses depend strongly on the functional, and whose real carriers often hop as small polarons, while in our tests the electrons' masses of 12 semiconductors were 8% off HSE06's."}, "notes": ["A carrier's mass is the harmonic mean over directions.", "The distance to the next band is the least at one k-point, among the states within 0.1 eV of the edge.", "The remaining notes are on the crystal's structure and ground state.", "The gap in r²SCAN is typically 20 to 30% too narrow, by our tests."], "caution": "The crystal's structure or ground state is in some doubt; see the notes after the results.", "structure": {"origin_choice": 2, "cell": {"a": 4.05, "c": 6.498}, "sites": [["Rb", "2c", 0.25, 0.25, 0.357], ["Na", "2a", 0.75, 0.25, 0], ["O", "2c", 0.25, 0.25, 0.8063]], "relaxed_in": "r²SCAN", "starting_structure": "a calculated one from the Materials Project"}, "values": {"electron_mass_mₑ": 0.35, "electron_masses_by_direction_mₑ": {"in the ab plane": 0.35, "along c": 0.36}, "electron_density_of_states_mass_mₑ": 0.35, "effective_density_of_conduction_states_at_300_K_per_cm3": 5.1e+18, "conduction_bottom_at": "Γ", "distance_to_the_next_conduction_band_eV": 0.63, "hole_mass_mₑ": 4.1, "hole_masses_by_direction_mₑ": {"in the ab plane": 3.5, "along c": 6.2}, "hole_density_of_states_mass_mₑ": 6.4, "effective_density_of_valence_states_at_300_K_per_cm3": 4e+20, "valence_top_at": "Z", "distance_to_the_next_valence_band_eV": 0.0}, "ground_state": {"method": "r²SCAN", "program": "dft", "energy_above_hull_meV_per_atom": 0, "magnetic_order": "none"}, "notes_on_the_results": {"notes": ["Two bands meet at the valence top.", "The remaining notes are on the crystal's structure and ground state.", "Learned potentials relaxed some other structures of this formula and put them higher, and DFT didn't calculate them, so one may still be lower."]}, "run_times": {"this_property": ["r²SCAN single point with band energies, 6 runs (6 atoms, 96 k-points): from 7 s (bands at 60 k-points) to 9 s (bands at 253 k-points) on 4 vCPUs (AMD EPYC), summing to 45 s.", "BoltzTraP2, band interpolation and Boltzmann transport (6 atoms, 6 bands, 623 irreducible k-points): 43 s on 4 vCPUs (AMD EPYC).", "Together these used 5.9 vCPU-minutes."]}}